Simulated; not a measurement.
{"formula": "Zr5Pb3Sb", "space_group": "P6_3/mcm", "property": "surface energy and work function", "of": {"face": "(1 0 -1 0)", "termination": "Pb, with Zr at 0.42 Å beneath it as cut"}, "method": {"name": "r²SCAN on a slab", "program": "dft", "known_error": "In our r²SCAN tests, work functions were 0.2 eV too low on average and up to 0.7 (37 faces of 16 crystals), and five elements' mean surface energies within 21% of measurement; compounds' are untested."}, "notes": ["The surface stress is rough: in our test on one face of a metal, it went from 0.8 to 1.9 N/m with the mesh and the thickness.", "The cut breaks 22.2 Zr–Pb (2.98 to 3.15 Å) and 14.8 Zr–Zr (3.58 Å) bonds per nm², for the two new faces together.", "The slab is bare and stoichiometric. A learned potential (PET-OMat) chose its cut and starting positions, from which r²SCAN relaxed it. A reconstruction may have been missed, and no other thickness was tried.", "The values leave out spin–orbit coupling."], "structure": {"cell": {"a": 8.908, "c": 6.055}, "sites": [["Zr", "4d", "1/3", "2/3", 0], ["Zr", "6g", 0.2775, 0, 0.25], ["Pb", "6g", 0.6117, 0, 0.25], ["Sb", "2b", 0, 0, 0]], "relaxed_in": "r²SCAN", "starting_structure": "a calculated one from the Open Quantum Materials Database", "slab": {"atoms": 36, "thickness_A": 15.4, "surface_cell": {"a": 6.05, "b": 8.91, "gamma": 90.0}}}, "values": {"surface_energy_J_per_m2": 1.27, "work_function_eV": 4.33, "tensile_surface_stress_averaged_over_directions_N_per_m": 2.0, "outer_atoms_move_out_from_slab_middle_A": {"Pb": 0.11}}, "ground_state": {"method": "r²SCAN", "program": "dft", "energy_above_hull_meV_per_atom": 0, "magnetic_order": "none"}, "notes_on_the_results": {"notes": ["Another cut of this face gives 1.26 J/m², as the mean of its two sides."]}, "run_times": {"this_property": ["The learned potential PET-OMat, first guess at the structure, which DFT may not use (18 atoms): 7 s on 4 vCPUs (AMD EPYC).", "The learned potential PET-OMat, screening and relaxations of candidate slabs, 4 runs: from 58 s (at most 112 atoms, 1 face) to 3.1 min (at most 112 atoms, 12 faces) on 16 vCPUs, summing to 7.0 min.", "r²SCAN relaxation in a fixed cell, 5 runs (cell with vacuum): from 23 s (36 atoms, 25 k-points, 5 steps) to 1.9 min (90 atoms, 12 k-points, 6 steps) on 16 vCPUs, summing to 6.3 min.", "r²SCAN single point, 9 runs: from 18 s (18 atoms, 539 k-points) to 8.5 min (90 atoms, 24 k-points, cell with vacuum) on 16 vCPUs, summing to 21 min.", "Together these used 9.0 vCPU-hours.", "These runs were for 5 cuts of its faces together."]}}